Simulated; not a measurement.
{"series": "the step X–H → H in one of that atom's back bonds (X is the site's own atom), at the dangling bonds in a stack of HfO₂ on Ge(001)", "what_changes": "the site", "about": "These values are gathered from the members' own records, and the series may have further members that aren't given here. A pair of members is compared in the methods that have both. The methods disagree on it if two put it in opposite orders, each by more than any stated margin, and it's otherwise too close to tell if one is within that margin. Signs are counted likewise. A percentage is null where the mean size is within the margin. Agreement between methods doesn't show that they're right.", "quantities": [{"quantity": "the barrier from the start, in eV", "methods_and_checks": ["Plane-wave PAW DFT, with waves that fade out about a cutoff of 510 eV and end at 561, the one k-point (¼, ¼, ¼) and 0.01 eV of Gaussian smearing. A learned potential proposed each route, and r²SCAN and HSE06 each relaxed its ends and its elastic band, unless a member's note says otherwise. The other hybrids are single points on HSE06's path, and the other functionals on r²SCAN's. Each member has its own lowest route, so the partner atoms can differ, as well as what the series changes. A route has a start and an end. Each is this route's own local minimum, with the reactants or the products side by side, and their lowest form can lie well under it. Against 10 measured activation energies of H₂'s reaction with dangling bonds and of the H's loss, with zero-point terms, HSE06 was 0.35 eV off on average (16% of their size). That missed our marks, but beat predicting no change between like cases. The others' mean misses were: HISS 0.36 eV (17%), r²SCAN 0.39 eV (18%). At the Si and Ge of a channel, its barriers counted from H₂ in the gas were on average 0.33 eV too low (21%), and its energies to free an H atom 0.48 eV too high (18%). Some of the measured barriers count from H₂ dissolved in the oxide, which could move that first error by 0.1 eV (6%) either way. Those are all in Si, SiGe, SiC or SiO₂, and no other material's, passivant's or step's energy was checked."], "members": [{"member": "a dangling bond on Ge, backed by three Ge, at H94, 0.6 Å into the Ge from interface 1, the upper (001) face of Ge under HfO₂", "note": "In HSE06 and r²SCAN H216 ends on Ge73 alone, and not midway in a bond. In r²SCAN another route's start, with the reactants placed otherwise, lies 0.14 eV under this one's, so the barrier from there is that much higher.", "HSE06": 0.42, "HISS": 0.54, "r²SCAN": 0.34, "RPBE": 0.24}, {"member": "a dangling bond on Ge, backed by two Ge and one O, at H105, 0.4 Å into the Ge from interface 2, the lower (001) face of Ge under HfO₂", "HSE06": 1.52, "HISS": 1.72, "r²SCAN": 1.42, "RPBE": 1.23}], "agreement": {"margin": 0.05, "all methods": {"on_each_member's_sign": {"agree": 2, "disagree": 0}, "on_each_pair's_order": {"agree": 1, "disagree": 0}}, "HISS against HSE06": {"on_each_member's_sign": {"agree": 2, "disagree": 0}, "on_each_pair's_order": {"agree": 1, "disagree": 0}, "mean_difference": 0.16, "mean_absolute_difference_as_percent_of_the_mean_size": 16.5, "mean_absolute_difference_in_changes_between_members_as_percent_of_their_mean_size": 7.3}, "r²SCAN against HSE06": {"on_each_member's_sign": {"agree": 2, "disagree": 0}, "on_each_pair's_order": {"agree": 1, "disagree": 0}, "mean_difference": -0.09, "mean_absolute_difference_as_percent_of_the_mean_size": 9.3, "mean_absolute_difference_in_changes_between_members_as_percent_of_their_mean_size": 1.8}, "RPBE against HSE06": {"on_each_member's_sign": {"agree": 2, "disagree": 0}, "on_each_pair's_order": {"agree": 1, "disagree": 0}, "mean_difference": -0.235, "mean_absolute_difference_as_percent_of_the_mean_size": 24.2, "mean_absolute_difference_in_changes_between_members_as_percent_of_their_mean_size": 10.0}}}, {"quantity": "the reverse barrier, in eV", "methods_and_checks": ["Plane-wave PAW DFT, with waves that fade out about a cutoff of 510 eV and end at 561, the one k-point (¼, ¼, ¼) and 0.01 eV of Gaussian smearing. A learned potential proposed each route, and r²SCAN and HSE06 each relaxed its ends and its elastic band, unless a member's note says otherwise. The other hybrids are single points on HSE06's path, and the other functionals on r²SCAN's. Each member has its own lowest route, so the partner atoms can differ, as well as what the series changes. A route has a start and an end. Each is this route's own local minimum, with the reactants or the products side by side, and their lowest form can lie well under it. Against 10 measured activation energies of H₂'s reaction with dangling bonds and of the H's loss, with zero-point terms, HSE06 was 0.35 eV off on average (16% of their size). That missed our marks, but beat predicting no change between like cases. The others' mean misses were: HISS 0.36 eV (17%), r²SCAN 0.39 eV (18%). At the Si and Ge of a channel, its barriers counted from H₂ in the gas were on average 0.33 eV too low (21%), and its energies to free an H atom 0.48 eV too high (18%). Some of the measured barriers count from H₂ dissolved in the oxide, which could move that first error by 0.1 eV (6%) either way. Those are all in Si, SiGe, SiC or SiO₂, and no other material's, passivant's or step's energy was checked."], "members": [{"member": "a dangling bond on Ge, backed by three Ge, at H94, 0.6 Å into the Ge from interface 1, the upper (001) face of Ge under HfO₂", "note": "In HSE06 and r²SCAN H216 ends on Ge73 alone, and not midway in a bond. In r²SCAN another route's start, with the reactants placed otherwise, lies 0.14 eV under this one's, so the barrier from there is that much higher.", "HSE06": 0.14, "HISS": 0.21, "r²SCAN": 0.12, "RPBE": 0.09}, {"member": "a dangling bond on Ge, backed by two Ge and one O, at H105, 0.4 Å into the Ge from interface 2, the lower (001) face of Ge under HfO₂", "HSE06": 0.59, "HISS": 0.66, "r²SCAN": 0.55, "RPBE": 0.53}], "agreement": {"margin": 0.05, "all methods": {"on_each_member's_sign": {"agree": 2, "disagree": 0}, "on_each_pair's_order": {"agree": 1, "disagree": 0}}, "HISS against HSE06": {"on_each_member's_sign": {"agree": 2, "disagree": 0}, "on_each_pair's_order": {"agree": 1, "disagree": 0}, "mean_difference": 0.07, "mean_absolute_difference_as_percent_of_the_mean_size": 19.2, "mean_absolute_difference_in_changes_between_members_as_percent_of_their_mean_size": 0.0}, "r²SCAN against HSE06": {"on_each_member's_sign": {"agree": 2, "disagree": 0}, "on_each_pair's_order": {"agree": 1, "disagree": 0}, "mean_difference": -0.03, "mean_absolute_difference_as_percent_of_the_mean_size": 8.2, "mean_absolute_difference_in_changes_between_members_as_percent_of_their_mean_size": 4.4}, "RPBE against HSE06": {"on_each_member's_sign": {"agree": 2, "disagree": 0}, "on_each_pair's_order": {"agree": 1, "disagree": 0}, "mean_difference": -0.055, "mean_absolute_difference_as_percent_of_the_mean_size": 15.1, "mean_absolute_difference_in_changes_between_members_as_percent_of_their_mean_size": 2.2}}}, {"quantity": "the reaction energy, in eV", "methods_and_checks": ["Plane-wave PAW DFT, with waves that fade out about a cutoff of 510 eV and end at 561, the one k-point (¼, ¼, ¼) and 0.01 eV of Gaussian smearing. A learned potential proposed each route, and r²SCAN and HSE06 each relaxed its ends and its elastic band, unless a member's note says otherwise. The other hybrids are single points on HSE06's path, and the other functionals on r²SCAN's. Each member has its own lowest route, so the partner atoms can differ, as well as what the series changes. A route has a start and an end. Each is this route's own local minimum, with the reactants or the products side by side, and their lowest form can lie well under it. Against 10 measured activation energies of H₂'s reaction with dangling bonds and of the H's loss, with zero-point terms, HSE06 was 0.35 eV off on average (16% of their size). That missed our marks, but beat predicting no change between like cases. The others' mean misses were: HISS 0.36 eV (17%), r²SCAN 0.39 eV (18%). At the Si and Ge of a channel, its barriers counted from H₂ in the gas were on average 0.33 eV too low (21%), and its energies to free an H atom 0.48 eV too high (18%). Some of the measured barriers count from H₂ dissolved in the oxide, which could move that first error by 0.1 eV (6%) either way. Those are all in Si, SiGe, SiC or SiO₂, and no other material's, passivant's or step's energy was checked."], "members": [{"member": "a dangling bond on Ge, backed by three Ge, at H94, 0.6 Å into the Ge from interface 1, the upper (001) face of Ge under HfO₂", "note": "In HSE06 and r²SCAN H216 ends on Ge73 alone, and not midway in a bond. In r²SCAN another route's start, with the reactants placed otherwise, lies 0.14 eV under this one's, so the barrier from there is that much higher.", "HSE06": 0.28, "HISS": 0.33, "r²SCAN": 0.22, "RPBE": 0.16}, {"member": "a dangling bond on Ge, backed by two Ge and one O, at H105, 0.4 Å into the Ge from interface 2, the lower (001) face of Ge under HfO₂", "HSE06": 0.93, "HISS": 1.06, "r²SCAN": 0.87, "RPBE": 0.7}], "agreement": {"margin": 0.05, "all methods": {"on_each_member's_sign": {"agree": 2, "disagree": 0}, "on_each_pair's_order": {"agree": 1, "disagree": 0}}, "HISS against HSE06": {"on_each_member's_sign": {"agree": 2, "disagree": 0}, "on_each_pair's_order": {"agree": 1, "disagree": 0}, "mean_difference": 0.09, "mean_absolute_difference_as_percent_of_the_mean_size": 14.9, "mean_absolute_difference_in_changes_between_members_as_percent_of_their_mean_size": 12.3}, "r²SCAN against HSE06": {"on_each_member's_sign": {"agree": 2, "disagree": 0}, "on_each_pair's_order": {"agree": 1, "disagree": 0}, "mean_difference": -0.06, "mean_absolute_difference_as_percent_of_the_mean_size": 9.9, "mean_absolute_difference_in_changes_between_members_as_percent_of_their_mean_size": 0.0}, "RPBE against HSE06": {"on_each_member's_sign": {"agree": 2, "disagree": 0}, "on_each_pair's_order": {"agree": 1, "disagree": 0}, "mean_difference": -0.175, "mean_absolute_difference_as_percent_of_the_mean_size": 28.9, "mean_absolute_difference_in_changes_between_members_as_percent_of_their_mean_size": 16.9}}}, {"quantity": "the top's height over the separated reactants, with the site neutral, any molecule in the gas and any carrier at the band edge of Ge, in eV", "methods_and_checks": ["Plane-wave PAW DFT, with waves that fade out about a cutoff of 510 eV and end at 561, the one k-point (¼, ¼, ¼) and 0.01 eV of Gaussian smearing. A learned potential proposed each route, and r²SCAN and HSE06 each relaxed its ends and its elastic band, unless a member's note says otherwise. The other hybrids are single points on HSE06's path, and the other functionals on r²SCAN's. Each member has its own lowest route, so the partner atoms can differ, as well as what the series changes. A route has a start and an end. Each is this route's own local minimum, with the reactants or the products side by side, and their lowest form can lie well under it. Against 10 measured activation energies of H₂'s reaction with dangling bonds and of the H's loss, with zero-point terms, HSE06 was 0.35 eV off on average (16% of their size). That missed our marks, but beat predicting no change between like cases. The others' mean misses were: HISS 0.36 eV (17%), r²SCAN 0.39 eV (18%). At the Si and Ge of a channel, its barriers counted from H₂ in the gas were on average 0.33 eV too low (21%), and its energies to free an H atom 0.48 eV too high (18%). Some of the measured barriers count from H₂ dissolved in the oxide, which could move that first error by 0.1 eV (6%) either way. Those are all in Si, SiGe, SiC or SiO₂, and no other material's, passivant's or step's energy was checked."], "members": [{"member": "a dangling bond on Ge, backed by three Ge, at H94, 0.6 Å into the Ge from interface 1, the upper (001) face of Ge under HfO₂", "note": "In HSE06 and r²SCAN H216 ends on Ge73 alone, and not midway in a bond. In r²SCAN another route's start, with the reactants placed otherwise, lies 0.14 eV under this one's, so the barrier from there is that much higher.", "HSE06": 0.5, "HISS": 0.74, "r²SCAN": 0.42, "RPBE": 0.26}, {"member": "a dangling bond on Ge, backed by two Ge and one O, at H105, 0.4 Å into the Ge from interface 2, the lower (001) face of Ge under HfO₂", "HSE06": 1.52, "HISS": 1.72, "r²SCAN": 1.42, "RPBE": 1.23}], "agreement": {"margin": 0.05, "all methods": {"on_each_member's_sign": {"agree": 2, "disagree": 0}, "on_each_pair's_order": {"agree": 1, "disagree": 0}}, "HISS against HSE06": {"on_each_member's_sign": {"agree": 2, "disagree": 0}, "on_each_pair's_order": {"agree": 1, "disagree": 0}, "mean_difference": 0.22, "mean_absolute_difference_as_percent_of_the_mean_size": 21.8, "mean_absolute_difference_in_changes_between_members_as_percent_of_their_mean_size": 3.9}, "r²SCAN against HSE06": {"on_each_member's_sign": {"agree": 2, "disagree": 0}, "on_each_pair's_order": {"agree": 1, "disagree": 0}, "mean_difference": -0.09, "mean_absolute_difference_as_percent_of_the_mean_size": 8.9, "mean_absolute_difference_in_changes_between_members_as_percent_of_their_mean_size": 2.0}, "RPBE against HSE06": {"on_each_member's_sign": {"agree": 2, "disagree": 0}, "on_each_pair's_order": {"agree": 1, "disagree": 0}, "mean_difference": -0.265, "mean_absolute_difference_as_percent_of_the_mean_size": 26.2, "mean_absolute_difference_in_changes_between_members_as_percent_of_their_mean_size": 4.9}}}]}